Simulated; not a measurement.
{"material": "amorphous SiO₂/largely crystalline HfO₂ with an oxide layer of 50% Dy and 50% Ra", "family": "dipole layers between amorphous silica and largely crystalline hafnia", "design": {"dopant": "Dy", "codopant": "Ra", "share": 50}, "added_cations_1e14_per_cm2": {"Dy": 3.63, "Ra": 3.63}, "method": "Learned potentials made this structure. NEP89 quenched the two films, and PET-MAD relaxed them, and then, with every mass set to 25 u, melted the middle of the stack at 5000 K, held it at 3200 K for 4.5 ps, cooled it to 1400 K in 9 ps and then to 100 K, and relaxed it. r²SCAN in our DFT code at 500 eV (PAW, Γ point, dipole correction) then relaxed it for up to 12 steps, towards 0.12 eV/Å. Atoms tagged 0 stayed where the potentials put them, and those tagged 2 moved as one body. The undoped stacks' and crystalline oxides' values were calculated beforehand in our DFT code, with the same PAW files. A threshold shift is the vacuum step of a blank, which is the same stack with a layer of HfO₂, less this stack's. The learned potential is poor for open 4f shells, so it melted Y in place of Dy, and only the DFT relaxation tells the two apart. There Dy is trivalent, with its 4f electrons held in the core, so their levels are left out of the gap.", "check_against_measurements": "This method missed its check: for six elements, differences between mean shifts were 0.32 V off, where 0.25 was allowed and predicting no change gives 0.44. That supports a large change's direction, and not its size. The other quantities are unchecked. Measured with Dy alone, in other stacks: about −0.25 V from a 1 nm cap, of which an unknown share reached the interface (Van Elshocht et al., Journal of Vacuum Science and Technology B 27, 209, 2009). No measured shift was compared for Ra.", "limits": "There is no silicon channel, gate metal or fixed charge, and the layer was put at the interface by hand. The potentials have no explicit long-range electrostatics. PET-MAD's energies favour large dipoles more than r²SCAN's do, so it probably exaggerates differences between layers. The slab's free faces can set its gap. The melt's height is fixed by an assumed volume for each oxide, which the added thickness mostly repeats.", "note": "This is one small glass. Its step scatters from glass to glass by 0.6 to 1.2 V, depending on the layer, so only the mean of many is a prediction. A state's shares are as our DFT code divides it among the atoms, and another division would give other shares.", "caution": "Some of these results are doubtful; see the notes after them.", "zero_of_the_shifts": "The blank only adds HfO₂ to HfO₂, which should shift nothing, yet its vacuum step lies 0.26 ± 0.05 V from that of the stack with no layer, for an unknown cause. So the zero of these shifts is unsure by about that much, and those from the blank were mostly more negative than the measured ones.", "threshold_shift_of_all_cells_V": {"mean": -0.805, "standard_error": 0.084, "cells": 126, "mean_from_the_stack_with_no_layer": -0.534}, "r2SCAN": {"vacuum_step_hafnia_less_silica_eV": -0.458, "slab_gap_eV": 3.881, "highest_filled_state_shares": {"O": 0.94, "Si": 0.01, "Hf": 0.02, "Dy": 0.02, "Ra": 0.01}, "lowest_empty_state_shares": {"O": 0.45, "Si": 0.0, "Hf": 0.52, "Dy": 0.02, "Ra": 0.01}, "threshold_shift_V": -1.135, "largest_force_left_eV_per_angstrom": 0.035, "dopants": {"Dy": {"effective_coordination_number": 5.39, "oxygen_bond_angstrom": 2.259, "share_of_its_oxygens_on_Si": 0.14, "share_of_its_oxygens_on_Hf": 0.82}, "Ra": {"effective_coordination_number": 5.91, "oxygen_bond_angstrom": 2.812, "share_of_its_oxygens_on_Si": 0.41, "share_of_its_oxygens_on_Hf": 0.59}}, "Si_O_Si_bridges": 45, "oxygens_on_one_Si": 6, "O_O_bonds": 0}, "structure_from_the_learned_potentials": {"cell_angstrom": [10.5, 10.5, 29.0], "elements": "O O O Si O O Si O O Si Si Si O O Si Si O Si O Si O Si Si Si O O Si O Si O O O Si Si O O Si O O Si O O Si O O O O O O O O O O Si O Si Si O O Si O O O O O O O O Si O O O O O O O Hf Hf Hf Hf Hf Hf O Hf O Hf O O O O Hf O Hf O O O Hf O O Hf O O O O O O Hf Hf O O O O Hf Hf O O O O O O O O O O Hf O O O O O Hf Hf Hf Hf O Hf O Hf O O O O O Hf O Dy Dy O O O O O O Dy Ra Ra Ra O Ra O O Dy", "tags": "100100001000001110111101111100100010100001000010111100110001100001110101211222212111111212221122221122111111212121212111212221212211222212121221111111111111111111", "positions_angstrom": [[2.359, 8.177, 10.962], [1.394, 6.51, 7.374], [8.62, 4.161, 5.117], [1.355, 6.886, 10.862], [8.257, 10.079, 8.657], [5.277, 7.773, 5.589], [3.845, 8.242, 6.157], [9.301, 0.424, 6.555], [5.086, 8.122, 10.28], [4.896, 7.31, 8.867], [1.675, 0.043, 8.743], [8.517, 4.153, 8.245], [9.757, 8.275, 7.288], [2.667, 0.768, 7.706], [7.955, 10.102, 10.235], [5.736, 3.282, 11.212], [6.356, 10.458, 10.464], [6.628, 7.547, 6.443], [4.528, 5.817, 9.363], [2.398, 9.691, 11.565], [4.203, 1.623, 9.827], [8.278, 7.564, 12.016], [4.367, 3.67, 6.16], [5.215, 7.724, 11.913], [8.77, 0.748, 11.027], [9.121, 3.314, 11.712], [8.3, 4.616, 11.261], [2.235, 5.53, 10.506], [2.022, 5.938, 5.992], [6.277, 7.185, 8.01], [8.345, 8.625, 10.787], [3.202, 4.806, 6.025], [3.911, 0.792, 6.695], [8.727, 9.536, 7.206], [6.29, 2.903, 9.707], [3.847, 7.892, 7.761], [8.956, 1.757, 12.308], [3.892, 2.138, 5.737], [4.679, 3.568, 7.749], [0.535, 7.675, 8.095], [0.061, 2.708, 6.286], [6.789, 4.3, 11.851], [7.195, 4.681, 5.787], [7.486, 8.92, 6.375], [1.434, 8.998, 8.339], [0.747, 5.16, 5.275], [7.788, 1.533, 13.395], [3.81, 9.864, 5.914], [0.292, 7.115, 9.639], [5.48, 1.871, 12.024], [6.724, 7.227, 12.177], [1.722, 9.952, 12.951], [7.202, 4.192, 7.325], [10.064, 4.243, 5.937], [0.854, 6.551, 12.326], [3.818, 5.468, 10.761], [5.148, 2.332, 8.678], [7.341, 6.294, 5.726], [0.371, 0.977, 8.541], [5.012, 0.708, 10.908], [1.86, 0.146, 10.338], [2.702, 7.331, 5.402], [9.688, 4.899, 7.388], [8.979, 2.593, 8.362], [5.714, 4.137, 5.309], [4.258, 3.958, 11.171], [3.91, 10.362, 11.644], [8.319, 4.847, 9.676], [9.943, 1.676, 7.41], [10.163, 2.174, 16.429], [5.21, 1.019, 7.691], [4.89, 8.71, 13.111], [10.063, 0.858, 23.883], [8.397, 10.054, 17.173], [3.373, 1.695, 20.43], [1.314, 3.251, 21.867], [3.066, 4.668, 22.348], [1.313, 2.006, 23.455], [8.319, 7.25, 23.458], [6.675, 0.522, 17.711], [6.566, 4.67, 22.348], [8.445, 3.606, 19.569], [9.212, 7.128, 15.711], [8.824, 7.219, 20.108], [9.179, 8.091, 13.222], [0.994, 3.621, 16.136], [4.996, 1.572, 18.327], [8.325, 8.5, 21.876], [6.431, 4.002, 20.108], [1.315, 5.779, 22.068], [10.066, 9.915, 22.361], [1.317, 8.5, 21.875], [1.739, 2.54, 19.794], [2.182, 3.153, 17.862], [10.069, 8.547, 23.837], [3.065, 8.549, 23.831], [8.315, 2.003, 23.453], [3.063, 3.301, 23.823], [6.246, 10.469, 20.163], [2.852, 5.335, 18.43], [10.064, 3.3, 23.828], [4.814, 0.53, 22.064], [4.358, 6.625, 18.771], [9.985, 9.2, 20.191], [10.218, 2.663, 19.524], [10.444, 4.672, 14.676], [1.4, 9.12, 19.505], [7.595, 8.134, 16.624], [4.817, 5.783, 22.06], [4.538, 4.42, 17.468], [6.562, 3.3, 23.819], [1.644, 7.176, 18.797], [3.063, 9.917, 22.357], [6.066, 5.455, 18.342], [3.07, 6.106, 23.876], [2.764, 4.455, 20.163], [8.317, 0.527, 22.069], [1.323, 0.639, 19.141], [1.309, 5.447, 17.011], [0.749, 9.246, 17.461], [3.064, 0.86, 23.879], [5.903, 9.132, 17.654], [1.312, 0.528, 22.07], [4.812, 3.256, 21.864], [6.564, 9.918, 22.356], [6.422, 6.524, 16.701], [6.566, 6.106, 23.875], [6.916, 9.099, 15.064], [8.32, 3.251, 21.867], [8.317, 5.78, 22.064], [0.351, 7.313, 17.128], [5.257, 1.844, 20.254], [4.813, 2.006, 23.449], [4.818, 7.253, 23.454], [10.065, 6.105, 23.88], [10.066, 4.666, 22.352], [7.853, 1.76, 18.804], [1.316, 7.252, 23.459], [9.608, 5.308, 20.153], [6.568, 8.548, 23.828], [9.108, 7.475, 18.184], [4.816, 8.505, 21.872], [6.562, 0.86, 23.877], [10.41, 6.602, 14.075], [6.377, 1.62, 16.021], [4.059, 2.256, 16.5], [5.101, 8.51, 19.635], [1.215, 7.553, 15.191], [4.274, 6.377, 12.012], [6.91, 6.967, 19.706], [4.118, 0.429, 15.223], [2.494, 3.025, 15.066], [10.355, 1.582, 13.044], [5.995, 0.266, 14.162], [2.053, 2.518, 12.525], [3.915, 8.301, 15.493], [7.951, 3.692, 15.381], [7.856, 4.495, 17.903], [10.319, 10.177, 14.723], [3.197, 9.445, 20.229], [8.835, 5.981, 11.933], [9.877, 0.813, 18.233]]}, "structure_after_r2SCAN": {"cell_angstrom": [10.5, 10.5, 29.0], "elements": "O O O Si O O Si O O Si Si Si O O Si Si O Si O Si O Si Si Si O O Si O Si O O O Si Si O O Si O O Si O O Si O O O O O O O O O O Si O Si Si O O Si O O O O O O O O Si O O O O O O O Hf Hf Hf Hf Hf Hf O Hf O Hf O O O O Hf O Hf O O O Hf O O Hf O O O O O O Hf Hf O O O O Hf Hf O O O O O O O O O O Hf O O O O O Hf Hf Hf Hf O Hf O Hf O O O O O Hf O Dy Dy O O O O O O Dy Ra Ra Ra O Ra O O Dy", "tags": "100100001000001110111101111100100010100001000010111100110001100001110101211222212111111212221122221122111111212121212111212221212211222212121221111111111111111111", "positions_angstrom": [[2.365, 8.13, 10.842], [1.394, 6.51, 7.374], [8.62, 4.161, 5.117], [1.338, 6.854, 10.852], [8.257, 10.079, 8.657], [5.277, 7.773, 5.589], [3.845, 8.242, 6.157], [9.301, 0.424, 6.555], [5.12, 8.143, 10.245], [4.896, 7.31, 8.867], [1.675, 0.043, 8.743], [8.517, 4.153, 8.245], [9.757, 8.275, 7.288], [2.667, 0.768, 7.706], [7.936, 10.079, 10.232], [5.742, 3.263, 11.215], [6.344, 10.464, 10.397], [6.628, 7.547, 6.443], [4.501, 5.83, 9.387], [2.379, 9.606, 11.516], [4.191, 1.636, 9.817], [8.259, 7.491, 11.946], [4.367, 3.67, 6.16], [5.271, 7.734, 11.871], [8.75, 0.693, 11.043], [9.178, 3.261, 11.603], [8.328, 4.557, 11.243], [2.214, 5.493, 10.537], [2.022, 5.938, 5.992], [6.277, 7.185, 8.01], [8.276, 8.573, 10.728], [3.202, 4.806, 6.025], [3.911, 0.792, 6.695], [8.727, 9.536, 7.206], [6.287, 2.905, 9.698], [3.847, 7.892, 7.761], [9.061, 1.748, 12.276], [3.892, 2.138, 5.737], [4.679, 3.568, 7.749], [0.535, 7.675, 8.095], [0.061, 2.708, 6.286], [6.833, 4.229, 11.873], [7.195, 4.681, 5.787], [7.486, 8.92, 6.375], [1.434, 8.998, 8.339], [0.747, 5.16, 5.275], [7.883, 1.604, 13.387], [3.81, 9.864, 5.914], [0.274, 7.084, 9.615], [5.47, 1.83, 11.998], [6.722, 7.058, 12.074], [1.818, 9.748, 12.976], [7.202, 4.192, 7.325], [10.064, 4.243, 5.937], [0.835, 6.646, 12.332], [3.797, 5.474, 10.8], [5.148, 2.332, 8.678], [7.341, 6.294, 5.726], [0.371, 0.977, 8.541], [4.995, 0.673, 10.871], [1.8, 0.108, 10.346], [2.702, 7.331, 5.402], [9.688, 4.899, 7.388], [8.979, 2.593, 8.362], [5.714, 4.137, 5.309], [4.284, 3.977, 11.23], [3.884, 10.291, 11.534], [8.281, 4.847, 9.659], [9.943, 1.676, 7.41], [10.066, 2.156, 16.421], [5.21, 1.019, 7.691], [5.112, 8.818, 13.009], [9.954, 0.862, 23.836], [8.273, 10.047, 17.271], [3.214, 1.706, 20.472], [1.205, 3.256, 21.82], [2.958, 4.673, 22.302], [1.205, 2.01, 23.408], [8.211, 7.255, 23.411], [6.56, 0.545, 17.72], [6.457, 4.674, 22.301], [8.318, 3.631, 19.53], [9.14, 7.258, 15.659], [8.708, 7.25, 20.056], [9.104, 8.066, 13.156], [0.836, 3.659, 16.131], [4.813, 1.553, 18.293], [8.216, 8.504, 21.829], [6.344, 4.129, 20.096], [1.207, 5.783, 22.021], [9.958, 9.919, 22.314], [1.208, 8.505, 21.828], [1.618, 2.564, 19.743], [2.096, 3.184, 17.841], [9.961, 8.551, 23.791], [2.956, 8.553, 23.784], [8.206, 2.008, 23.406], [2.954, 3.306, 23.776], [6.11, 10.478, 20.099], [2.739, 5.36, 18.398], [9.955, 3.304, 23.782], [4.706, 0.535, 22.017], [4.254, 6.623, 18.745], [9.879, 9.227, 20.15], [10.107, 2.701, 19.512], [10.251, 4.718, 14.711], [1.29, 9.157, 19.454], [7.485, 8.182, 16.588], [4.708, 5.787, 22.013], [4.457, 4.437, 17.432], [6.454, 3.304, 23.772], [1.574, 7.227, 18.753], [2.954, 9.921, 22.31], [5.974, 5.504, 18.293], [2.961, 6.11, 23.83], [2.664, 4.482, 20.126], [8.208, 0.531, 22.022], [1.221, 0.674, 19.096], [1.108, 5.438, 17.076], [0.658, 9.283, 17.41], [2.956, 0.865, 23.832], [5.737, 9.178, 17.554], [1.204, 0.533, 22.023], [4.704, 3.261, 21.818], [6.456, 9.922, 22.31], [6.373, 6.52, 16.63], [6.458, 6.111, 23.829], [7.057, 9.26, 15.012], [8.212, 3.256, 21.82], [8.209, 5.784, 22.018], [0.254, 7.341, 17.096], [5.081, 1.82, 20.216], [4.705, 2.011, 23.402], [4.709, 7.257, 23.408], [9.957, 6.109, 23.834], [9.958, 4.671, 22.306], [7.721, 1.792, 18.824], [1.208, 7.256, 23.412], [9.488, 5.345, 20.104], [6.459, 8.553, 23.782], [8.999, 7.482, 18.138], [4.707, 8.509, 21.826], [6.454, 0.864, 23.83], [10.332, 6.614, 14.058], [6.299, 1.648, 16.037], [3.992, 2.406, 16.46], [4.963, 8.521, 19.551], [1.156, 7.494, 15.195], [4.24, 6.451, 12.011], [6.795, 7.046, 19.634], [4.042, 0.817, 14.836], [2.404, 3.218, 15.119], [10.469, 1.484, 12.938], [6.085, 0.415, 14.133], [2.399, 2.128, 12.795], [3.566, 8.665, 15.145], [7.752, 3.876, 15.32], [7.744, 4.492, 17.859], [9.982, 10.173, 14.731], [3.09, 9.478, 20.181], [8.877, 5.93, 11.884], [9.759, 0.858, 18.207]]}, "notes_on_the_results": {"known_limit": "Where our DFT code holds a lanthanide's 4f shell in the core, it uses pslibrary's PAW files with an added f projector. That projector was set by agreement with VASP, so a repeat in VASP isn't wholly independent. "}, "run_times": ["melt and quench of 2 cells with the learned potential PET-MAD, 64 runs (162 atoms): 3,016 to 5,166 s each on 4 vCPUs (AMD EPYC, Intel Xeon).", "r²SCAN relaxation in our DFT code, 126 runs (162 atoms): 286 to 3,027 s each on 16 vCPUs (AMD EPYC, Intel Xeon).", "HSE06 single point in our DFT code, 4 runs (162 atoms): 567 to 840 s each on 16 vCPUs (AMD EPYC)."]}